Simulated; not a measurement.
{"formula": "K2MnBr2F2", "space_group": "I4/mmm", "property": "magnetic ground state among collinear orders", "method": {"name": "r²SCAN+U (U = 1.7 eV on Mn)", "program": "dft", "known_error": "On oxides and halides with a U in our tests, it told rightly whether a magnet has a net moment or is an antiferromagnet in 158 of 184, missed measured ordered moments by 0.3 μB on average, and gave an order to 10 of 11 that really have none. Its competing phases and elements may have used any of our builds. Put on one zero, their energies agreed within 0.13 meV per atom in nine of ten, but about one magnetic run in fifty ended in another state."}, "notes": ["The moments are spins alone, and a site's is that within a sphere whose radius is about 0.4 of its atom's shortest bond.", "In our tests on five chlorides and bromides, the gap in r²SCAN with a U was up to 1.5 eV too narrow. We have tested no fluoride, whose gap may be several eV too narrow."], "caution": "Some of these results are doubtful; see the notes after them.", "structure": {"cell": {"a": 4.402, "c": 16.127}, "sites": [["K", "4e", 0, 0, 0.3801], ["Mn", "2a", 0, 0, 0], ["Br", "4e", 0, 0, 0.1645], ["F", "4c", 0, 0.5, 0]], "relaxed_in": "r²SCAN+U (U = 1.7 eV on Mn)", "starting_structure": "a calculated one from the Alexandria database"}, "values": {"magnetic_order": "antiferromagnetic", "kind_of_order_is_decided_in_this_method": true, "net_moment_μB_per_formula_unit": 0.0, "site_moments_μB": {"Mn": [4.3, -4.3]}, "list_of_orders": [{"order": "the ground state's order (spins opposed in all of the Mn–Mn pairs at 4.40 Å and half at 8.64 Å)", "energy_meV_per_magnetic_atom": -12.9}, {"order": "spins opposed in half of the Mn–Mn pairs at 4.40 Å and half at 8.64 Å", "energy_meV_per_magnetic_atom": -6.7}, {"order": "spins opposed in none of the Mn–Mn pairs at 4.40 Å and all at 8.64 Å", "energy_meV_per_magnetic_atom": -0.1}, {"order": "parallel spins", "energy_meV_per_magnetic_atom": 0}]}, "ground_state": {"method": "r²SCAN+U", "program": "dft", "energy_above_hull_meV_per_atom": 28}, "notes_on_the_results": {"notes": ["By their coarse meshes of k-points, the list's energies can be several meV off.", "Spins are opposed in all of the Mn–Mn pairs at 4.40 Å and in none at 6.23 Å. The spins form alternating (110) layers, 3.1 Å apart. The pairs that F bridges at over 140° are Mn–F–Mn at 4.40 Å (180°), all opposed.", "This is the lowest state found from four collinear starts. The list's distances and energies, per Mn, are from rougher runs with fewer k-points, on the structure relaxed from parallel spins. With the full k-points, and relaxed only where that promised a gain, this state lies 12.9 meV per Mn below parallel spins. Relaxing this order promised next to no gain, so its structure is the one to which the parallel start relaxed."]}}